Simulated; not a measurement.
{"formula": "LiCu3MnTe4", "space_group": "P-43m", "property": "relaxed structure and formation energy", "method": {"name": "r²SCAN", "program": "dft", "known_error": "On magnetic metals in our tests, it missed measured formation enthalpies by 0.08 eV per atom and volumes by 2% on average. Its competing phases and elements may have used any of our builds. Put on one zero, their energies agreed within 0.13 meV per atom in nine of ten, but about one magnetic run in fifty ended in another state."}, "notes": ["A learned potential took the relaxation's first steps, and DFT finished it. No distortion of lower symmetry was looked for, except any that an order of spins or orbitals brings, so the crystal may be unstable against one.", "The values with spin–orbit coupling rest on a further run, with no atom moved and the spins started along c. All the others leave it out.", "The hull is built from a list of measured and predicted phases of these elements, in the same method. Most of those were relaxed by a learned potential and then loosely by DFT, which in a few left the potential's cell as it was.", "In our tests the cohesive energies of 22 transition metals missed by 0.4 eV per atom on average, and a compound carries its elements' errors in proportion.", "The states at the Fermi level are averaged over about 0.1 eV.", "Our list of phases has no other structure of this formula, so none was compared.", "r²SCAN can give a metal moments that are too large, or that the real one lacks, and can choose the wrong order."], "values": {"formation_energy_eV_per_atom": -0.33, "energy_above_hull_meV_per_atom": 58, "cohesive_energy_eV_per_atom": 3.17, "band_gap_eV": 0.0, "states_at_fermi_level_per_eV_per_atom": 0.48, "unenhanced_sommerfeld_coefficient_mJ_per_K2_per_mol_of_atoms": 1.13, "density_g_per_cm3": 5.68, "volume_Å3_per_atom": 24.77, "magnetic_order": "ferromagnetic", "kind_of_order_is_decided_in_this_method": true, "net_moment_μB_per_formula_unit": 3.06, "formation_energy_with_spin_orbit_eV_per_atom": -0.327, "band_gap_with_spin_orbit_eV": 0.0, "states_at_fermi_level_with_spin_orbit_per_eV_per_atom": 0.46, "dimensions_of_bonding": 3, "is_polar": false, "nearest_neighbours_Å": {"Mn–Te": 2.61, "Cu–Te": 2.62, "Li–Te": 2.65}, "neighbours": {"Li": "4 Te at 2.65 Å [LiTe₄ tetrahedron]", "Cu": "4 Te at 2.62 Å and 2 Mn at 3.03 Å [CuTe₄ tetrahedron]", "Mn": "4 Te at 2.61 Å and 6 Cu at 3.03 Å [MnTe₄ tetrahedron]", "Te": "1 Mn at 2.61 Å, 3 Cu at 2.62 Å and 1 Li at 2.65 Å"}, "lowest_mixture_of_other_formulas": [{"formula": "CuTe", "space_group": "C2/m", "share_of_atoms": 0.407, "formation_energy_eV_per_atom": -0.091, "structure_is_from": "our own calculations"}, {"formula": "MnTe", "space_group": "P4/nmm", "share_of_atoms": 0.222, "formation_energy_eV_per_atom": -0.607, "structure_is_from": "our own calculations"}, {"formula": "Cu7Te4", "space_group": "P-3m1", "share_of_atoms": 0.204, "formation_energy_eV_per_atom": -0.081, "structure_is_from": "OQMD"}, {"formula": "Li2Te", "space_group": "Fm-3m", "share_of_atoms": 0.167, "formation_energy_eV_per_atom": -1.196, "structure_is_from": "the Materials Project"}], "energy_above_that_mixture_meV_per_atom": 58}, "structure": {"cell": {"a": 6.063}, "sites": [["Li", "1a", 0, 0, 0], ["Cu", "3c", 0, 0.5, 0.5], ["Mn", "1b", 0.5, 0.5, 0.5], ["Te", "4e", 0.2519, 0.2519, 0.2519]], "relaxed_in": "r²SCAN", "before_relaxation": {"source": "a calculated one from the Open Quantum Materials Database", "space_group": "P-43m", "cell": {"a": 6.032}, "sites": [["Li", "1a", 0, 0, 0], ["Cu", "3c", 0, 0.5, 0.5], ["Mn", "1b", 0.5, 0.5, 0.5], ["Te", "4e", 0.252, 0.252, 0.252]]}}, "notes_on_the_results": {"notes": ["Through its 4 Te, Li shares corners with 12 Cu and 4 Mn. Through its 4 Te, Cu shares edges with 2 Mn, and corners with 4 Li and 8 Cu (Cu–Te–Cu 110°). Through its 4 Te, Mn shares edges with 6 Cu, and corners with 4 Li.", "The formation energy is relative to bcc Li, fcc Cu, antiferromagnetic δ-Mn (lower in r²SCAN than its usual form) and trigonal Te.", "The CuTe in the mixture lies 12 meV per atom below a measured form, which is in space group Pmmn (COD 1526237).", "The MnTe in the mixture lies 49 meV per atom below its usual form, which is in space group P6_3/mmc (COD 1537607)."]}, "run_times": {"relaxation_and_ground_state": ["The learned potential PET-OMat, first guess at the structure, which DFT may not use (9 atoms): 11 s on 4 vCPUs (AMD EPYC).", "r²SCAN single point, 10 runs (spin-polarised): from 15 s (9 atoms, 5×5×5 k-mesh, light settings) to 60 s (9 atoms, 500 k-points) on 4 vCPUs (Intel Xeon), summing to 5.9 min.", "r²SCAN single point, 6 runs (spin-polarised): from 19 s (18 atoms, 128 k-points, light settings) to 4.3 min (36 atoms, 128 k-points) on 16 vCPUs (Intel Xeon), summing to 8.1 min.", "r²SCAN relaxation, 3 runs (spin-polarised, 5 steps): from 19 s (9 atoms, 256 k-points) to 4.4 min (36 atoms, 50 k-points) on 16 vCPUs (Intel Xeon), summing to 5.8 min.", "r²SCAN single point (18 atoms, 6×6×6 k-mesh, spin-polarised): 2.5 min on 16 vCPUs (Intel Xeon).", "r²SCAN single point with band energies, 2 runs (9 atoms, 8×8×8 k-mesh, spin-polarised): 26 s (bands at 29 k-points) and 39 s (bands at 72 k-points) on 16 vCPUs (Intel Xeon).", "r²SCAN single point with band energies (9 atoms, 8×8×8 k-mesh, bands at 12 k-points, spin-polarised): 65 s on 4 vCPUs (Intel Xeon).", "r²SCAN single point with density of states (9 atoms, 5×5×5 k-mesh, 10×10×10 k-mesh for the density of states, spin-polarised): 26 s on 16 vCPUs (Intel Xeon).", "r²SCAN+SOC single point with density of states (9 atoms, 5×5×5 k-mesh, 10×10×10 k-mesh for the density of states): 1.7 min on 16 vCPUs (Intel Xeon).", "Together these used 5.7 vCPU-hours."]}}